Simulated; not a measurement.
{"formula": "Sr2ZnTiS5", "space_group": "Cmc2_1", "property": "Bader charges", "method": {"name": "r²SCAN, with Bader's analysis of the density", "program": "our DFT code", "known_error": "In our tests on over 100 crystals, our DFT code's and VASP's mean charges of an element differed by 0.01 e in the median, and by about 0.3 e at most, in perchlorates, where our DFT code's match a calculation with all the electrons."}, "notes": ["Sites are numbered by element in the order of the structure's list, and are given only where an element's atoms differ by 0.05 e or more.", "A Bader charge is not an oxidation state: in a salt it's usually smaller, and in an alloy it also counts how the atoms share the space.", "Our own script averages the atoms' charges, and gives any maximum of the density on a bond between two like atoms of a non-metal or metalloid to those atoms."], "structure": {"cell": {"a": 3.819, "b": 17.134, "c": 12.116}, "sites": [["Sr", "4a", 0, 0.1098, 0], ["Sr", "4a", 0, 0.1277, 0.38], ["Zn", "4a", 0, 0.4404, 0.2387], ["Ti", "4a", 0, 0.2139, 0.6689], ["S", "4a", 0, 0.0677, 0.6341], ["S", "4a", 0, 0.2829, 0.0357], ["S", "4a", 0, 0.3015, 0.3066], ["S", "4a", 0, 0.3501, 0.6837], ["S", "4a", 0, 0.4998, 0.4037]], "relaxed_in": "r²SCAN", "starting_structure": "a calculated one from the Alexandria database"}, "values": {"mean_charges_e": {"Sr": 1.54, "Zn": 0.92, "Ti": 1.9, "S": -1.18}, "charges_of_unlike_sites_e": {"S1": -1.06, "S2": -1.18, "S3": -1.18, "S4": -1.22, "S5": -1.26}, "mean_basin_volumes_Å3": {"Sr": 18.3, "Zn": 12.8, "Ti": 9.3, "S": 27.9}}, "ground_state": {"method": "r²SCAN", "program": "our DFT code", "energy_above_hull_meV_per_atom": 50, "magnetic_order": "none"}, "notes_on_the_results": {"notes": ["The remaining notes are on the crystal's structure and ground state.", "At its size, the gap in r²SCAN is typically 20 to 40% too narrow, by our tests, and can be under half the real one."]}, "run_times": {"this_property": ["Our DFT code, r²SCAN single point with Bader charges (18 atoms, 120 k-points): 55 s on 4 vCPUs (AMD EPYC)."]}}